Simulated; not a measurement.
{"formula": "Ag2HgSnTe2Se2", "space_group": "C2", "property": "surface energy and band edges", "of": {"face": "(1 1 0)", "terminations": ["half a plane of Se, with Hg at 0.91 Å beneath it as cut", "half a plane of Se, with Ag at 0.80 Å beneath it as cut"]}, "method": {"name": "r²SCAN+rVV10 on a slab", "program": "dft"}, "notes": ["The cut leaves half of one plane on each side, and a face that ends in a whole plane can have very different values.", "The slab's two sides differ, so its energy and stress are their means, and any pair of numbers is in the order of the terminations.", "The slab is bare and stoichiometric. A learned potential (PET-OMat) chose its cut and starting positions, from which r²SCAN+rVV10 relaxed it, with its middle held.", "The values leave out spin–orbit coupling.", "The remaining notes are on the crystal's structure and ground state.", "r²SCAN+rVV10 puts Cu's and Ag's filled d levels too high, so such a compound's gap is typically 0.6 to 1.1 eV too narrow, and can close.", "With spin–orbit coupling a gap in r²SCAN+rVV10 is usually too narrow, so it needn't be nearer the real one than the gap without."], "caution": "Some of these results are doubtful; see the notes after them.", "structure": {"cell": {"a": 13.912, "b": 6.209, "c": 6.188, "beta": 115.49}, "sites": [["Ag", "4c", 0.248, 0, 0.2865], ["Hg", "2a", 0, 0.5561, 0], ["Sn", "2b", 0, 0.0571, 0.5], ["Te", "4c", 0.1367, 0.7865, 0.861], ["Se", "4c", 0.1193, 0.2726, 0.3583]], "relaxed_in": "r²SCAN+rVV10", "starting_structure": "a calculated one from the Open Quantum Materials Database", "slab": {"atoms": 64, "thickness_A": 22.3, "surface_cell": {"a": 6.19, "b": 14.01, "gamma": 89.2}}}, "values": {"mean_surface_energy_J_per_m2": null, "ionisation_energy_eV": null, "electron_affinity_eV": null}, "ground_state": {"method": "r²SCAN+rVV10", "program": "dft", "energy_above_hull_meV_per_atom": 39, "magnetic_order": "none"}, "notes_on_the_results": {"notes": ["More than 3.5 Å below the face, neighbouring atoms move 0.5 Å against each other as the slab relaxes, so it may no longer be a piece of this crystal. So its figures are unreliable, and none is given as a value.", "The cut breaks 3.5 Hg–Se (2.76 Å), 2.3 Ag–Se (2.60 to 2.64 Å), 2.3 Ag–Te (2.80 Å) and 1.2 Sn–Se (2.56 Å) bonds per nm², for the two new faces together.", "The remaining notes are on the crystal's structure and ground state.", "The crystal's relaxation moved far from the starting structure."], "on_the_method": {"known_error": "None applies, since it gives no value."}}, "run_times": {"this_property": ["The learned potential PET-OMat, first guess at the structure, which DFT may not use (8 atoms): 13 s on 4 vCPUs (Intel Xeon).", "The learned potential PET-OMat, screening and relaxations of candidate slabs, 3 runs (at most 128 atoms): from 67 s (1 face) to 4.1 min (15 faces) on 16 vCPUs, summing to 6.4 min.", "r²SCAN+rVV10 relaxation in a fixed cell, 11 runs (cell with vacuum): from 61 s (32 atoms, 16 k-points, 6 steps) to 8.5 min (64 atoms, 18 k-points, 8 steps) on 16 vCPUs (AMD EPYC), summing to 33 min.", "r²SCAN+rVV10 single point, 25 runs: from 26 s (16 atoms, 105 k-points) to 6.6 min (64 atoms, 40 k-points, cell with vacuum) on 16 vCPUs (AMD EPYC), summing to 57 min.", "r²SCAN+rVV10 single point, 2 runs: 38 s (8 atoms, 150 k-points) and 47 s (24 atoms, 9 k-points, cell with vacuum) on 4 vCPUs (AMD EPYC).", "r²SCAN+rVV10 single point with band energies, 4 runs (cell with vacuum): from 61 s (32 atoms, 25 k-points, bands at 16 k-points) to 4.0 min (64 atoms, 12 k-points, bands at 17 k-points) on 16 vCPUs (AMD EPYC), summing to 12 min.", "r²SCAN+rVV10 single point with band energies, 2 runs (8 atoms, bands at 1 k-point): 10 s (75 k-points) and 14 s (60 k-points) on 4 vCPUs (AMD EPYC).", "HSE06 single point with band energies, 2 runs (8 atoms, 60 k-points): 45 s (bands at 1 k-point) and 47 s (bands at 5 k-points) on 16 vCPUs (AMD EPYC).", "HSE06 single point, 2 runs: 2.2 min (8 atoms, 60 k-points) and 14 min (24 atoms, 9 k-points, cell with vacuum) on 16 vCPUs (AMD EPYC).", "HSE06 single point, 2 runs (48 atoms, 6 k-points, cell with vacuum): 56 min to 3.8 h each on 32 vCPUs (AMD EPYC).", "Together these used 185 vCPU-hours.", "These runs were for 5 cuts of its faces together."]}}